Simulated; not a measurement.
{"molecule": "CuCl(py)", "what": "The cross section and rate for the ionisation of chloro(pyridine)copper by electrons, with its polarisability, in the gas", "formula": "C5H5ClCuN", "ligands": {"py": "pyridine"}, "about": "Each species is calculated as one molecule in vacuum, in its lowest form found. Molecules are chosen to fill series, and some have never been made.", "series": ["The ions of Cu(py)X, in the gas", "The ions of CuClL (L neutral), in the gas"], "method": {"structure": "The lowest form found of the neutral, a singlet, from starts that the learned potential OrbMol-v2 proposed. It was relaxed in ωB97X-D3(BJ), in PySCF.", "cross_section": "The binary-encounter-Bethe (BEB) model of Kim and Rudd (Phys. Rev. A 50, 3954), a formula with no fitted constant, on the binding and kinetic energies of Hartree–Fock orbitals from PySCF 2.15.1. Those are in def2-TZVP. The level with the largest share (78%) of the orbital that ωB97X-D3(BJ)'s ion lacks is moved to ωB97M-V's vertical ionisation energy, as is any that lies above that, and the others keep Hartree–Fock's energies, which are often too deep. The rates depend strongly on those levels, so they're rougher than the peak. It's the total over all the ions that a collision gives, but leaves out excitation followed by autoionisation. Orbitals of like energies are listed together. Atoms beyond Ne have that basis uncontracted, and SBKJC core potentials, after Huo and Kim (Chem. Phys. Lett. 319, 576). Ionisation from those cores is left out.", "on_G₀W₀'s_levels": "The same sum, on ωB97X-D3(BJ)'s orbitals in that basis, with their binding energies from PySCF's G₀W₀ (density-fitted, by analytic continuation), and with no level moved. Each estimates a band of the photoelectron spectrum, without spin–orbit coupling, though beyond about 20 eV a real band often breaks up into satellites. Levels that DFT puts deeper than 40 eV only keep DFT's energies, and are marked so. A level's make-up is Löwdin's, in the free atoms' orbitals.", "dipole_and_polarisability": "ωB97M-V without its VV10 term, in PySCF, with all electrons in x2c-TZVPPall and diffuse functions. The polarisability is the electronic part alone, from the dipole in small static fields."}, "checks_against_measurements": ["On 1 measured peak cross section of a transition metal's compound, BEB on Hartree–Fock's levels is off by 0.30 Å² (2.0%), but that is too few to judge. BEB on G₀W₀'s levels is off by 9.7%.", "The rates, and the cross sections away from the peak, aren't checked.", "On 23 measured first photoelectron bands of transition metals' compounds (mostly closed shells), G₀W₀ is off by a mean of 0.25 eV (2.6%) and at most 0.7 eV, which passes the limit of 5% that was set beforehand. Their deeper levels aren't checked.", "On 16 measured polarisabilities (of hydrides, halides, three metallocenes and OsO4), ωB97M-V is off by a mean of 0.31 Å³ (3.6%), which passes the limit of 6% that was set beforehand, as do its trends. It had no case like this one, so this counts as unchecked."], "doubts": ["Some of these results are doubtful; see the notes after them."], "vertical_ionisation_energy_eV": {"ωB97M-V": 8.54, "PBE0-D3(BJ)": 8.36, "r²SCAN-D4": 8.28, "B2GP-PLYP-D3(BJ)": 9.42, "CCSD(T)": 8.82}, "Hartree–Fock_orbitals_[binding_eV,kinetic_eV,electrons]": [[9.6, 43.1, 4, "moved to the ionisation energy"], [10.0, 97.4, 2], [10.8, 29.1, 2], [11.8, 52.3, 2], [11.9, 115.9, 2], [13.2, 256.0, 4], [13.5, 235.9, 2], [13.6, 206.8, 2], [14.6, 79.7, 2], [15.5, 39.2, 2], [16.5, 36.1, 2], [17.5, 43.6, 2], [17.6, 33.1, 2], [19.0, 35.8, 2], [19.5, 42.9, 2], [21.0, 28.3, 2], [24.7, 42.4, 4], [26.2, 15.9, 2], [29.5, 43.9, 2], [31.0, 44.5, 2], [35.9, 49.5, 2], [91.6, 137.3, 6], [140.3, 72.1, 2], [307.7, 435.9, 10], [425.6, 601.9, 2]], "BEB_cross_section_Å²": {"10 eV": 0.472, "12 eV": 1.4, "15 eV": 3.15, "20 eV": 6.19, "30 eV": 11.2, "50 eV": 16.0, "70 eV": 17.4, "100 eV": 17.4, "200 eV": 14.7, "500 eV": 9.19, "1000 eV": 5.76}, "its_peak": {"eV": 84, "Å²": 17.5}, "BEB_rate_coefficient_for_Maxwellian_electrons_m³_per_s": {"kT = 2 eV": {"value": 7e-16, "with_the_methods'_highest_and_lowest_ionisation_energies": [4.7e-16, 8e-16]}, "kT = 3 eV": {"value": 4.5e-15, "with_the_methods'_highest_and_lowest_ionisation_energies": [3.5e-15, 4.9e-15]}, "kT = 5 eV": {"value": 2.5e-14, "with_the_methods'_highest_and_lowest_ionisation_energies": [2.1e-14, 2.6e-14]}, "kT = 10 eV": {"value": 1.2e-13, "with_the_methods'_highest_and_lowest_ionisation_energies": [1.1e-13, 1.2e-13]}}, "on_G₀W₀'s_levels": {"G₀W₀_levels_[binding_eV,kinetic_eV,electrons,make-up]": [[8.5, 162.5, 2, "57% Cu 3d, 20% Cu 4s"], [8.7, 101.4, 4, "70% Cl 3p, 29% Cu 3d"], [9.5, 258.1, 4, "100% Cu 3d"], [10.1, 155.7, 2, "59% Cu 3d, 31% Cl 3p"], [10.2, 183.4, 2, "72% Cu 3d, 27% Cl 3p"], [10.7, 63.9, 2, "66% Cl 3p"], [10.9, 32.8, 2, "97% C 2p"], [11.9, 50.6, 2, "64% C 2p, 24% N 2p"], [13.0, 66.0, 2, "35% C 2p, 27% N 2p"], [14.3, 39.3, 2, "61% C 2p, 29% H 1s"], [15.1, 32.2, 2, "60% C 2p, 35% N 2p"], [15.7, 42.7, 2, "46% C 2p, 27% N 2p"], [16.2, 33.9, 2, "71% C 2p, 24% H 1s"], [17.4, 36.2, 2, "40% C 2p, 38% H 1s"], [17.5, 43.0, 2, "74% C 2p"], [19.1, 28.3, 2, "52% C 2p, 24% H 1s"], [21.8, 43.2, 4, "42% C 2p, 29% C 2s"], [22.2, 16.0, 2, "93% Cl 3s"], [25.5, 44.9, 2, "59% C 2s"], [26.5, 45.5, 2, "55% C 2s, 26% C 2p"], [30.6, 50.3, 2, "38% N 2s, 33% C 2s"], [78.4, 137.1, 6, "100% Cu 3p", "DFT's"], [122.2, 72.0, 2, "99% Cu 3s", "DFT's"], [281.6, 435.4, 10, "99% C 1s", "DFT's"], [394.4, 601.4, 2, "100% N 1s", "DFT's"]], "BEB_cross_section_Å²": {"10 eV": 0.321, "12 eV": 1.23, "15 eV": 3.07, "20 eV": 6.53, "30 eV": 12.2, "50 eV": 17.5, "70 eV": 19.2, "100 eV": 19.4, "200 eV": 16.5, "500 eV": 10.5, "1000 eV": 6.61}, "its_peak": {"eV": 88, "Å²": 19.4}, "BEB_rate_coefficient_for_Maxwellian_electrons_m³_per_s": {"kT = 2 eV": 6.2e-16, "kT = 3 eV": 4.3e-15, "kT = 5 eV": 2.5e-14, "kT = 10 eV": 1.3e-13}, "agreement": "Its first level, at 8.46 eV, is 1% below ωB97M-V's vertical ionisation energy without its spin–orbit shift. Its peak is 11% above that on Hartree–Fock's levels, and its rate at kT = 3 eV is 4% below theirs."}, "in_ωB97M-V": {"dipole_moment_D": 10.73, "mean_polarisability_Å³": 15.4}, "atoms_in_ωB97X-D3(BJ)_Å": "Cu 0.000 0.000 0.000; Cl 0.262 -2.031 0.429; C 0.289 2.808 0.403; C 0.139 4.168 0.154; C -0.591 4.569 -0.964; C -1.142 3.591 -1.792; C -0.943 2.253 -1.470; N -0.241 1.867 -0.394; H 0.851 2.446 1.266; H 0.590 4.895 0.831; H -0.728 5.630 -1.189; H -1.720 3.855 -2.680; H -1.356 1.452 -2.088", "notes_on_the_results": {"doubts": ["The double hybrid lies 0.88 eV outside the other functionals' range for the vertical ionisation energy. Either side may be wrong, as where one determinant describes a species badly."]}, "run_times": ["ωB97X-D3(BJ) relaxations of a neutral species, with its vibrations, and its single points in four functionals and with spin–orbit coupling, and its ions at that structure, its Hartree–Fock orbitals and its dipole in small fields, in PySCF (13 atoms): 629 s on 8 vCPUs (AMD EPYC).", "ωB97X-D3(BJ) single points of a neutral and its cation, with the neutral's Hartree–Fock orbitals and G0W0 levels, in PySCF (13 atoms): 187 s on 8 vCPUs (AMD EPYC)."]}